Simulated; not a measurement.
{"formula": "Y4BiAsTe2", "space_group": "P2/m", "property": "orbital make-up of the electronic states", "method": {"name": "r²SCAN+rVV10, with Löwdin's projections of the states", "program": "our DFT code", "known_error": "In our tests on 61 crystals, our DFT code and VASP agreed within 0.05 eV on a centre and 1 point on a share nine times in ten, but another choice of orbitals often changes a share by 10 to 60% of itself, and typically moves a centre by 0.1 eV, or by 0.3 for an early metal's d and 0.7 for a metal's p."}, "notes": ["Our DFT code projects the states on free atoms' orbitals, made orthogonal by Löwdin's method, and our own script averages over energy, so counts and shares are approximate.", "A shell's centre is the mean energy of the middle 80% of its filled states, over all its element's atoms, and its marks are the means around their 10% and 90% points. Its count includes its share of the bonds, so a formally empty shell has one too.", "Energies are from the Fermi level, and states are counted down to −17 eV. A shell may have gaps between its marks, so its centre is a mean and needn't be a level. Weight in a distant band can pull a mark far out, and the centre too.", "Densities of states are of both spins, and are converged to about 5%, except beside narrow peaks and in dips. Those at the Fermi level are averaged over about 0.1 eV, so beside a steep edge they take in its tail.", "The rest of the states lies in shells that aren't named, such as most elements' outer s, or in no orbital, as between the atoms. Most metals' empty p shells aren't projected on, so their neighbours' counts and shares take in part of that weight.", "The d shell of Y is wide enough to take in part of the neighbours' states, so its weight in the filled states and at the Fermi level can be too high.", "These states are calculated without spin–orbit coupling, which would split Bi 6p and Te 5p."], "structure": {"cell": {"a": 7.483, "b": 4.292, "c": 7.492, "beta": 109.15}, "sites": [["Y", "2m", 0.2251, 0, 0.7267], ["Y", "2n", 0.2353, 0.5, 0.2619], ["Bi", "1a", 0, 0, 0], ["As", "1f", 0, 0.5, 0.5], ["Te", "1e", 0.5, 0.5, 0], ["Te", "1g", 0.5, 0, 0.5]], "relaxed_in": "r²SCAN+rVV10", "starting_structure": "a calculated one from the Alexandria database"}, "values": {"filled_shells": {"Y 4d": {"electrons_per_atom": 2.1, "centre_eV": null, "lower_mark_eV": null, "upper_mark_eV": -0.4}, "Bi 6s": {"electrons_per_atom": 1.5, "centre_eV": -11.54, "lower_mark_eV": -11.8, "upper_mark_eV": -11.1}, "Bi 6p": {"electrons_per_atom": 3.8, "centre_eV": -2.93, "lower_mark_eV": -4.6, "upper_mark_eV": -2.0}, "As 4s": {"electrons_per_atom": 1.5, "centre_eV": -11.41, "lower_mark_eV": -11.6, "upper_mark_eV": -11.2}, "As 4p": {"electrons_per_atom": 4.0, "centre_eV": -3.37, "lower_mark_eV": -4.7, "upper_mark_eV": -2.5}, "Te 5s": {"electrons_per_atom": 1.6, "centre_eV": -12.6, "lower_mark_eV": -13.1, "upper_mark_eV": -12.0}, "Te 5p": {"electrons_per_atom": 4.6, "centre_eV": -4.27, "lower_mark_eV": -5.4, "upper_mark_eV": -2.8}}, "states_at_the_fermi_level_per_eV_per_atom": 0.41, "mean_states_per_eV_per_atom_in_ranges_from_the_fermi_level": {"−1.5 to 0 eV": 0.17, "−0.3 to 0 eV": 0.39, "0 to 0.3 eV": 0.37, "0 to 1.5 eV": 0.59}, "shares_at_the_fermi_level_percent": {"Y 4d": 84, "Te 5p": 5, "Bi 6p": 3, "As 4p": 2, "the rest": 6}, "states_at_the_fermi_level_per_eV_per_atom_of_its_element": {"Y 4d": 0.69, "Bi 6s": 0.004, "Bi 6p": 0.097, "As 4s": 0.006, "As 4p": 0.06, "Te 5s": 0.005, "Te 5p": 0.084}}, "ground_state": {"method": "r²SCAN+rVV10", "program": "our DFT code", "energy_above_hull_meV_per_atom": 29, "magnetic_order": "none"}, "notes_on_the_results": {"notes": ["Part of Y 4d lies far down, among the s bands, which pull its lower mark down to −9.0 eV, and can pull its centre too, which comes out at −3.29 eV, so neither is given as a value.", "Within 1.5 eV of the Fermi level the density of states, per eV and atom and averaged over about 0.1 eV, is highest (1.04) at the upper end of that range. Within 1.5 eV of the Fermi level it is lowest (0.022) at −1.30 eV."]}, "run_times": {"this_property": ["Our DFT code, r²SCAN+rVV10 single point with density of states (8 atoms, 200 k-points, 1,500-point k-mesh for the density of states): 43 s on 16 vCPUs (AMD EPYC)."]}}